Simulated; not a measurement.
{"formula": "La2Au15Sn2", "space_group": "R-3m", "property": "Bader charges", "method": {"name": "r²SCAN, with Bader's analysis of the density", "program": "our DFT code", "known_error": "In our tests on over 100 crystals, our DFT code's and VASP's mean charges of an element differed by 0.01 e in the median, and by about 0.3 e at most, in perchlorates, where our DFT code's match a calculation with all the electrons."}, "notes": ["A Bader charge is not an oxidation state: in a salt it's usually smaller, and in an alloy it also counts how the atoms share the space.", "Our own script averages the atoms' charges, and gives any maximum of the density on a bond between two like atoms of a non-metal or metalloid to those atoms.", "Electrons between the atoms, as in an electride, count as an atom's unless the density has a maximum there.", "The values leave out spin–orbit coupling."], "structure": {"cell": {"a": 9.741, "c": 14.162}, "sites": [["La", "6c", 0, 0, 0.3469], ["Au", "9d", 0.5, 0, 0.5], ["Au", "18f", 0.3186, 0, 0], ["Au", "18h", 0.1608, 0.8392, 0.4888], ["Sn", "6c", 0, 0, 0.1007]], "relaxed_in": "r²SCAN", "starting_structure": "a calculated one from the Alexandria database"}, "values": {"mean_charges_e": {"La": 1.8, "Au": -0.3, "Sn": 0.44}, "mean_basin_volumes_Å3": {"La": 21.9, "Au": 20.1, "Sn": 21.3}}, "ground_state": {"method": "r²SCAN", "program": "our DFT code", "energy_above_hull_meV_per_atom": 53, "magnetic_order": "none"}, "run_times": {"this_property": ["Our DFT code, r²SCAN single point with Bader charges (19 atoms, 256 k-points): 21 s on 16 vCPUs (Intel Xeon)."]}}